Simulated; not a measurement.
{"formula": "Pb2ReF8", "space_group": "P-1", "property": "electric field gradients and quadrupole couplings", "method": {"name": "r²SCAN+rVV10", "program": "dft", "known_error": "In our tests on 74 crystals, none a known magnet or with a U, 83 quadrupole couplings lay typically 10% from the measured ones, but small ones can be far off, and in four salts with nearly degenerate d orbitals Fe's Mössbauer splittings were mostly 1.6 to 3 times too large."}, "notes": ["The gradients are for atoms at rest. Vzz is the tensor's principal value of largest size. A coupling is the size of eQVzz/h, for the isotope's tabulated quadrupole moment Q (Stone, IAEA, INDC(NDS)-0833, 2021). A site's number counts its element's sites in the structure's order. The gradients are calculated with harder PAW data than usual, which can change the gradients at elements other than Re by about a tenth.", "Spin–orbit coupling is left out, which can move the gradients at and beside Pb and Re. In our tests it moved some heavy elements' by next to nothing, and Bi's in Bi₂Se₃ by over half.", "The gradients are those of the magnetic state, whose order, uneven filling of the orbitals or slight distortion can give a site a gradient or an asymmetry that the structure's symmetry forbids. Where it makes a site's atoms differ, the largest is given. An NQR line leaves out the hyperfine field of that order, which would split it.", "The remaining notes are on the crystal's structure and ground state.", "Without a U, the gap in r²SCAN+rVV10 of a compound with moments on an open d shell can be several times too narrow.", "With spin–orbit coupling a gap in r²SCAN+rVV10 is usually too narrow, so it needn't be nearer the real one than the gap without.", "The magnetic orders were compared without spin–orbit coupling, which is strong on Re, and can change which is lowest.", "r²SCAN+rVV10 can choose the wrong magnetic order, or give one to a crystal that really has none."], "caution": "The crystal's structure or ground state is in some doubt; see the notes after the results.", "values": {"sites": {"Pb": {"Vzz_1e21_V_per_m2": -20.5, "asymmetry": 0.72}, "Re": {"Vzz_1e21_V_per_m2": -7.11, "asymmetry": 0.19, "Vzz_axis": "at 34° to its shortest bond (to F)", "isotope": "187Re", "quadrupole_coupling_size_MHz": 334, "highest_NQR_line_MHz": 99.4}, "F1": {"Vzz_1e21_V_per_m2": 10.8, "asymmetry": 0.2}, "F2": {"Vzz_1e21_V_per_m2": 11.8, "asymmetry": 0.24}, "F3": {"Vzz_1e21_V_per_m2": -5.16, "asymmetry": 0.21}, "F4": {"Vzz_1e21_V_per_m2": 11.0, "asymmetry": 0.41}}}, "structure": {"cell": {"a": 4.697, "b": 5.022, "c": 7.258, "alpha": 108.32, "beta": 104.5, "gamma": 94.92}, "sites": [["Pb", "2i", 0.3213, 0.3367, 0.6573], ["Re", "1a", 0, 0, 0], ["F", "2i", 0.2359, -0.004, 0.2634], ["F", "2i", 0.2591, 0.8107, 0.8491], ["F", "2i", 0.2454, 0.6075, 0.4515], ["F", "2i", 0.2379, 0.366, 0.0391]], "relaxed_in": "r²SCAN+rVV10", "starting_structure": "a calculated one from the Alexandria database"}, "ground_state": {"method": "r²SCAN+rVV10", "program": "dft", "energy_above_hull_meV_per_atom": 0, "magnetic_order": "antiferromagnetic"}, "notes_on_the_results": {"notes": ["By Löwdin's projections, Re's d orbitals hold 4.67 electrons, and dxy + dx²−y² − (dxz + dyz)/2 − dz² is +0.05, with z along the axis of Vzz. These counts move charge from anions to cations, so they compare only between sites with like neighbours, and to about 0.03 electron. A positive imbalance makes Vzz more positive, but uneven p orbitals, which aren't counted, often outweigh it.", "The remaining notes are on the crystal's structure and ground state.", "The crystal's relaxation moved far from the starting structure."]}, "run_times": {"this_property": ["r²SCAN+rVV10 single point with electric field gradients (22 atoms, 144 k-points, spin-polarised, 800 eV cutoff): 89 s on 16 vCPUs (AMD EPYC).", "r²SCAN+rVV10 single point (22 atoms, 144 k-points, spin-polarised): 59 s on 16 vCPUs (Intel Xeon).", "Together these used 39 vCPU-minutes."]}}